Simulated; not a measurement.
{"formula": "Ag3PuBr2F6", "space_group": "C2/m", "property": "band gap", "method": {"name": "HSE06, without phonons or spin–orbit coupling", "program": "dft", "known_error": "We have no test on such magnets, and in our tests on four magnetic dioxides of actinides HSE06 missed the measured gap by 0.3 eV on average."}, "notes": ["Whether the gap is direct is judged in the zone of the magnetic cell, which is twice as large as the crystal's primitive cell and folds its bands.", "HSE06 with spin–orbit coupling isn't set up here for magnets.", "Spin–orbit coupling, which is left out, splits a partly filled f shell, and may change this gap markedly.", "The remaining notes are on the crystal's structure and ground state.", "A partly filled 5f shell has several states in r²SCAN, and a calculation can end in one that is up to 0.1 eV per atom above the lowest, with another gap and another ranking of the magnetic orders.", "Without a U, r²SCAN can turn an insulating oxide or halide with moments into a metal.", "r²SCAN can give a metal moments that are too large, or that the real one lacks, and can choose the wrong order."], "caution": "The crystal's structure or ground state is in some doubt; see the notes after the results.", "structure": {"cell": {"a": 13.959, "b": 7.097, "c": 4.788, "beta": 90.09}, "sites": [["Ag", "2a", 0, 0, 0], ["Ag", "4f", 0.25, 0.25, 0.5], ["Pu", "2d", 0, 0.5, 0.5], ["Br", "4i", 0.1847, 0, 0.1613], ["F", "4i", 0.3729, 0, 0.725], ["F", "8j", 0.0594, 0.2859, 0.7444]], "relaxed_in": "r²SCAN", "starting_structure": "a calculated one from the Alexandria database"}, "values": {"band_gap_eV": 0.58, "gap_type": "indirect, but nearly direct", "least_direct_gap_eV": 0.59, "band_gap_with_spin_orbit_eV": null}, "ground_state": {"method": "r²SCAN", "program": "dft", "energy_above_hull_meV_per_atom": 67, "band_gap_eV": 0.0, "band_gap_with_spin_orbit_eV": 0.0, "magnetic_order": "antiferromagnetic"}, "notes_on_the_results": {"notes": ["The structure was relaxed as a metal's, since r²SCAN leaves it no gap.", "The remaining notes are on the crystal's structure and ground state.", "The ground state's moments on plutonium are the spins alone, without the orbital moments that spin–orbit coupling brings. The real moments on plutonium, and their order, may be quite different, or they may vanish.", "The ground state's Fermi level lies about 0.1 eV below a gap of about 0.7 eV, with 2 holes between them for every 24 atoms. r²SCAN puts the filled 5f levels of plutonium too high and the empty ones too low, which can close a gap."]}, "run_times": {"this_property": ["HSE06 single point with band energies, 3 runs (24 atoms, 36 k-points, spin-polarised): from 1.8 h to 2.7 h (both of those: bands at 10 k-points) on 32 vCPUs (Intel Xeon), summing to 6.5 h.", "PBEsol+U single point, 2 runs (24 atoms, 6 k-points, spin-polarised): 6.5 to 7.8 min each on 4 vCPUs (Intel Xeon).", "PBEsol+U search for the lowest filling of the orbitals (24 atoms, 6 k-points, spin-polarised, light settings): 6.6 min on 4 vCPUs (Intel Xeon).", "Together these used 208 vCPU-hours."]}}